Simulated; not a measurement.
{"formula": "Ir2NiGa", "space_group": "Fm-3m", "property": "Mössbauer parameters", "of": {"nucleus": "193Ir"}, "method": {"name": "r²SCAN", "program": "dft", "known_error": "In our tests its isomer shifts missed 7 measured ones by 0.12 mm/s on average, of a range of 2.5, but none was in an alloy."}, "notes": ["The parameters are for atoms at rest. They are calculated with harder PAW data than usual. Velocities are for the γ ray of 73 keV.", "The hyperfine field rests on the calculated magnetic order, leaves out its orbital and dipolar parts, which can be as large, and isn't given as a value. It has hardly been tested at this nucleus, and may be several times off.", "The isomer shift is against Ir metal, from the density at the nucleus by a straight line that is fitted to the measured shifts of 7 sites. So few sites make the known error itself unsure, and five of them are complex ions, which we calculated in salts of our own choice.", "The values leave out spin–orbit coupling.", "The remaining notes are on the crystal's structure and ground state.", "r²SCAN can give a metal moments that are too large, or that the real one lacks, and can choose the wrong order."], "structure": {"cell": {"a": 5.958}, "sites": [["Ir", "8c", 0.25, 0.25, 0.25], ["Ni", "4a", 0, 0, 0], ["Ga", "4b", 0.5, 0.5, 0.5]], "relaxed_in": "r²SCAN", "starting_structure": "a calculated one from the Alexandria database"}, "values": {"sites": {"Ir": {"isomer_shift_mm_per_s": -0.86, "quadrupole_splitting_mm_per_s": 0, "contact_hyperfine_field_T": null}}}, "ground_state": {"method": "r²SCAN", "program": "dft", "energy_above_hull_meV_per_atom": 31, "magnetic_order": "ferromagnetic"}, "notes_on_the_results": {"notes": ["At Ir the calculation gives a contact hyperfine field of −55.1 T, counted as positive along the crystal's net spin moment.", "By Löwdin's projections, Ir's d orbitals hold 8.11 electrons. These counts move charge from anions to cations, so they compare only between sites with like neighbours, and to about 0.03 electron."]}, "run_times": {"this_property": ["r²SCAN single point with electric field gradients (4 atoms, 27×27×27 k-mesh, spin-polarised, 800 eV cutoff): 1.7 min on 16 vCPUs (Intel Xeon).", "r²SCAN single point with electric field gradients (4 atoms, 19×19×19 k-mesh, spin-polarised, 800 eV cutoff): 2.8 min on 4 vCPUs (Intel Xeon).", "r²SCAN single point (4 atoms, 16×16×16 k-mesh, spin-polarised): 67 s on 4 vCPUs (Intel Xeon).", "Together these used 42 vCPU-minutes."]}}